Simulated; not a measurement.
{"formula": "RbHgRu2O8", "space_group": "C2/m", "property": "refractive index and optical absorption", "method": {"name": "r²SCAN by independent particles, moved to HSE06's gap, without excitons, local fields, phonons or spin–orbit coupling", "program": "dft", "known_error": "We have no test on magnets, and in our tests on 54 other crystals with direct gaps over 1.2 eV, it missed the refractive index measured below the gap by 3% on average."}, "notes": ["Spin–orbit coupling, which is left out, may change the gap and this spectrum.", "The onsets share the error of HSE06's gap. In our one test on a magnet of a 4d or 5d metal HSE06's gap was about 2 eV wider than the measured one, and in 44 magnetic insulators of 3d metals it missed by 0.7 eV on average.", "The remaining notes are on the crystal's structure and ground state.", "The magnetic orders were compared without spin–orbit coupling, which is strong on Ru, and can change which is lowest.", "r²SCAN can choose the wrong magnetic order, or give one to a crystal that really has none."], "caution": "Some of these results are doubtful; see the notes after them.", "structure": {"cell": {"a": 9.926, "b": 6.052, "c": 7.534, "beta": 120.32}, "sites": [["Rb", "2a", 0, 0, 0], ["Hg", "2d", 0, 0.5, 0.5], ["Ru", "4i", 0.2384, 0, 0.6951], ["O", "4i", 0.1327, 0, 0.4284], ["O", "4i", 0.4336, 0, 0.7561], ["O", "8j", 0.1888, 0.2436, 0.7687]], "relaxed_in": "r²SCAN", "starting_structure": "a calculated one from the Alexandria database"}, "values": {"refractive_index_at_long_wavelengths": 3.62, "electronic_permittivity": 13.1, "refractive_index_at_589_nm": 1.62, "refractive_index_at_589_nm_by_polarisation": {"along b": 1.44, "at 4° from a": 1.71, "nearly perpendicular to the ab plane": 1.98}, "birefringence_at_long_wavelengths": 1.246, "birefringence_at_589_nm": 0.532, "abbe_number": null, "onset_of_direct_absorption_at_1_per_μm_eV": 0.55, "onset_above_band_gap_eV": 0.19, "onset_of_direct_absorption_at_10_per_μm_eV": 0.63, "direct_absorption_at_589_nm_per_μm": 21, "efficiency_of_an_ideal_solar_cell_0.5_μm_thick_by_direct_absorption_percent": 7.7}, "ground_state": {"method": "r²SCAN", "program": "dft", "energy_above_hull_meV_per_atom": 83, "magnetic_order": "antiferromagnetic"}, "notes_on_the_results": {"notes": ["Every transition is moved up by 0.37 eV, which makes the least direct gap 0.55 eV, as in HSE06. The band gap in HSE06 is 0.37 eV, and without phonons nothing is absorbed between the two.", "The transition across r²SCAN's least direct gap is weak: its Kane energy 2|p|²/m is 0.01 eV, as a mean over polarisations. No transition at that point up to 3.0 eV higher has a mean Kane energy of 1 eV. But absorption is strong just above that gap, so the transition across the least direct gap doesn't describe the edge.", "Up to 8 eV, the mean ε₂, smoothed by 0.1 eV, has 5 peaks, of which the lowest in energy and the most prominent are 13 at 1.0 eV, 5.0 at 3.6 eV, 5.7 at 5.9 eV and 5.8 at 7.0 eV.", "Light of 589 nm lies above the direct gap, so the index there is the real part of a complex one, which we haven't tested and which can change fast with the wavelength. The mean index rises by 0.9201 from 656 to 486 nm, for an Abbe number of 0.7, which doesn't count, since the crystal absorbs at or near those wavelengths.", "Sunlight (AM1.5G) offers 67.3 mA/cm² above the band gap of 0.37 eV, of which a film 500 nm thick on a mirror, with no reflection at its front, absorbs 64.4 by direct transitions. With only the radiative loss of a perfect absorber with that gap, a film's efficiency would be 7.7%. That is as uncertain as the absorption near the edge.", "The shift exceeds the gap that it corrects, so the strength of the absorption near the edge is uncertain. Where that absorption is strong, the index is uncertain too, even at long wavelengths. In a magnet one shift for all transitions is crude, and those within an ion's own shell, which colour many such crystals, are missing. If p, d or f levels of Hg form a band edge, spin–orbit coupling mixes them, which can brighten a weak or forbidden transition, though not one that parity forbids.", "HSE06 can hold up moments and open a false gap in a compound of a 4d or 5d metal that is really a metal, as many ruthenates and molybdates are.", "The remaining notes are on the crystal's structure and ground state.", "The crystal's relaxation moved far from the starting structure.", "Without a U, the gap in r²SCAN of a compound with moments on an open d shell can be several times too narrow."]}, "run_times": {"this_property": ["HSE06 single point with band energies, 3 runs (24 atoms, 24 k-points, spin-polarised): from 78 s to 4.5 min (both of those: bands at 8 k-points) on 16 vCPUs (Intel Xeon), summing to 7.1 min.", "PBEsol+U single point, 4 runs (24 atoms, 8 k-points, spin-polarised): 5 to 7 s each on 4 vCPUs (AMD EPYC), summing to 24 s.", "PBEsol+U search for the lowest filling of the orbitals (24 atoms, 8 k-points, spin-polarised, light settings): 59 s on 4 vCPUs (AMD EPYC).", "r²SCAN single point with independent-particle optics (24 atoms, 120 k-points, 209 bands, k·p interpolation between the k-points, spin-polarised): 6.8 min on 16 vCPUs (Intel Xeon).", "r²SCAN single point with independent-particle optics (24 atoms, 120 k-points, 1 k-point for the optics, 49 empty bands, spin-polarised): 2.1 min on 16 vCPUs (Intel Xeon).", "Together these used 4.4 vCPU-hours."]}}